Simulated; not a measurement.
{"formula": "K3ErSb2O6", "space_group": "P-3m1", "property": "refractive index and optical absorption", "method": {"name": "r²SCAN by independent particles, moved to HSE06's gap, without excitons, local fields, phonons or spin–orbit coupling", "program": "our DFT code", "known_error": "We have no test with 4f electrons held in the core, and in our tests on 54 other crystals with direct gaps over 1.2 eV, it missed the refractive index measured below the gap by 3% on average."}, "notes": ["If p, d or f levels of Sb form a band edge, spin–orbit coupling mixes them, which can shrink the spread between polarisations. The 4f electrons of Er are held in the core, so every transition from or to them is missing, and the real crystal can absorb light below these onsets.", "The onsets share the error of HSE06's gap. In our tests on six semiconductors with 4f electrons in the core, HSE06's gap was narrower than the measured one, mostly an edge of absorption, by 0.35 eV on average and by up to 0.6.", "The remaining notes are on the crystal's structure and ground state.", "Er is calculated as trivalent, with its 4f electrons held in the core, so their moment and levels are left out. Its PAW file is pslibrary's, regenerated with an added f projector that was set by agreement with VASP.", "The gap in r²SCAN is usually too narrow, but the 4f levels that are left out, above all Pr's and Tb's, can really lie inside a wide gap, and make the real one narrower still.", "The ground state's values with spin–orbit coupling are our DFT code's without it, plus the changes that VASP finds in r²SCAN, since our DFT code can't add it with our PAW files that hold 4f electrons in the core."], "caution": "Some of these results are doubtful; see the notes after them.", "structure": {"cell": {"a": 6.013, "c": 7.076}, "sites": [["K", "1a", 0, 0, 0], ["K", "2d", "1/3", "2/3", 0.3541], ["Er", "1b", 0, 0, 0.5], ["Sb", "2d", "1/3", "2/3", 0.8217], ["O", "6i", 0.1717, 0.8283, 0.6881]], "relaxed_in": "r²SCAN", "starting_structure": "a calculated one from the Alexandria database"}, "values": {"refractive_index_at_long_wavelengths": 1.86, "electronic_permittivity": 3.45, "refractive_index_at_589_nm": 1.91, "refractive_index_at_589_nm_by_polarisation": {"across c": 1.94, "along c": 1.85}, "birefringence_at_long_wavelengths": 0.077, "birefringence_at_589_nm": 0.098, "abbe_number": 21, "onset_of_direct_absorption_at_1_per_μm_eV": 4.28, "onset_above_band_gap_eV": 0.49, "onset_of_direct_absorption_at_10_per_μm_eV": 4.41, "direct_absorption_at_589_nm_per_μm": 0, "efficiency_of_an_ideal_solar_cell_0.5_μm_thick_by_direct_absorption_percent": 0.0}, "ground_state": {"method": "r²SCAN", "program": "our DFT code", "energy_above_hull_meV_per_atom": 0, "magnetic_order_without_4f_moments": "none"}, "notes_on_the_results": {"notes": ["Every transition is moved up by 0.67 eV, which makes the least direct gap 4.28 eV, as in HSE06. The band gap in HSE06 is 3.79 eV, and without phonons nothing is absorbed between the two.", "The transition across r²SCAN's least direct gap, at Γ, is allowed: its Kane energy 2|p|²/m is 3.50 eV, as a mean over polarisations (5.3 across c and 0.00 along c). That is summed over the 2 transitions within about 0.03 eV of the lowest.", "Some polarisation reaches 1 per μm at 4.28 eV, and at 4.50 eV all of them do, a spread of 0.23 eV. By axis, it is first reached at 4.28 eV across c and 4.50 eV along c.", "Up to 11 eV, the mean ε₂, smoothed by 0.1 eV, has 5 peaks, of which the lowest in energy and the most prominent are 4.1 at 4.6 eV, 2.5 at 6.1 eV, 4.2 at 7.7 eV and 3.1 at 9.2 eV.", "Spin–orbit coupling, which is left out, narrows the least direct gap by an estimated 0.08 eV, and may move the onsets by as much."]}, "run_times": {"this_property": ["Our DFT code, HSE06 single point with band energies (12 atoms, 3×3×3 k-mesh, bands at 4 k-points): 84 s on 16 vCPUs (Intel Xeon).", "Our DFT code, r²SCAN single point with independent-particle optics (12 atoms, 100 k-points, 101 bands, k·p interpolation between the k-points): 45 s on 4 vCPUs (Intel Xeon).", "Our DFT code, r²SCAN single point with independent-particle optics (12 atoms, 100 k-points, 1 k-point for the optics, 29 empty bands): 15 s on 4 vCPUs (Intel Xeon).", "Together these used 26 vCPU-minutes."]}}